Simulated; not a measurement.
{"formula": "SnGe4O9", "space_group": "C2", "property": "surface energy and band edges", "of": {"face": "(1 0 0)", "termination": "O, with Ge (out of GeO) at 0.14 Å, O (out of GeO) at 0.55 Å and O at 1.15 Å beneath it as cut"}, "method": {"name": "r²SCAN on a slab, with HSE06 for the band edges that are marked so", "program": "dft", "known_error": "In our tests on ten faces, ionisation energies were on average 0.4 eV off in HSE06 and 0.8 in r²SCAN, and up to 1.1 and 1.7 too low (MgO), and seven faces' affinities 0.3 and 0.4 eV off on average, and up to 0.9 and 1.2; the surface energy is untested."}, "notes": ["The cut parts groups that share a corner in the crystal, and leaves the bridging O on only one of them. Such a face may bond again in a way that wasn't found, and lie much lower.", "The band edges are the crystal's own, and leave out the face's states in the gap.", "The cut isn't flat, but goes round some atoms.", "The slab is bare and stoichiometric. A learned potential (PET-OMat) chose its cut and starting positions, from which r²SCAN relaxed it, with its middle held. A reconstruction may have been missed.", "The values leave out spin–orbit coupling.", "The remaining notes are on the crystal's structure and ground state.", "The gap in r²SCAN is typically 20 to 30% too narrow, by our tests."], "caution": "Some of these results are doubtful; see the notes after them.", "values": {"surface_energy_J_per_m2": 0.85, "ionisation_energy_eV": 7.66, "electron_affinity_eV": 3.81, "ionisation_energy_hse06_eV": 8.14, "electron_affinity_hse06_eV": 3.46, "gap_at_face_eV": 2.53, "filled_surface_states_above_valence_top_eV": 1.31, "tensile_surface_stress_averaged_over_directions_N_per_m": -0.5, "outer_atoms_move_out_from_slab_middle_A": {"O": -0.8}}, "structure": {"cell": {"a": 7.385, "b": 11.504, "c": 4.645, "beta": 114.76}, "sites": [["Sn", "2a", 0, 0, 0], ["Ge", "2a", 0, 0.708, 0], ["Ge", "2b", 0, 0.5318, 0.5], ["Ge", "4c", 0.2198, 0.3108, 0.3185], ["O", "2a", 0, 0.2709, 0], ["O", "4c", 0.1059, 0.8385, 0.8445], ["O", "4c", 0.1307, 0.5981, 0.8642], ["O", "4c", 0.1983, 0.4434, 0.4966], ["O", "4c", 0.22, 0.7045, 0.3933]], "relaxed_in": "r²SCAN", "starting_structure": "a calculated one from the Open Quantum Materials Database", "slab": {"atoms": 84, "thickness_A": 20.1, "surface_cell": {"a": 4.65, "b": 11.5, "gamma": 90.0}}}, "ground_state": {"method": "r²SCAN", "program": "dft", "energy_above_hull_meV_per_atom": 73, "magnetic_order": "none"}, "notes_on_the_results": {"notes": ["Relaxing forms new Ge–O bonds of 1.79 Å in place of severed ones.", "It moves O atoms by up to 1.3 Å, so the values are of a face that has rearranged, and may no longer end as it was cut.", "The face's states suggest that broken Ge–O bonds are left dangling, and a face that rebonds can have a far lower energy and other band edges.", "The cut breaks 7.5 Ge–O (1.74 to 1.79 Å) bonds per nm², besides 3.7 Sn–O (2.77 Å) contacts, for the two new faces together."]}, "run_times": {"this_property": ["The learned potential PET-OMat, first guess at the structure, which DFT may not use (14 atoms): 10 s on 4 vCPUs (AMD EPYC).", "The learned potential PET-OMat, screening and relaxations of candidate slabs, 5 runs (at most 128 atoms): from 1.8 min (1 face) to 9.0 min (12 faces) on 16 vCPUs, summing to 26 min.", "r²SCAN relaxation in a fixed cell, 2 runs (8 k-points, cell with vacuum): 58 s (56 atoms, 8 steps) and 96 s (84 atoms, 9 steps) on 16 vCPUs (Intel Xeon).", "r²SCAN single point, 19 runs: from 10 s (28 atoms, 48 k-points) to 19 min (168 atoms, 32 k-points, cell with vacuum) on 16 vCPUs, summing to 43 min.", "r²SCAN single point, 5 runs: from 18 s (14 atoms, 72 k-points) to 85 s (28 atoms, 45 k-points) on 4 vCPUs (Intel Xeon), summing to 3.3 min.", "r²SCAN single point with band energies (84 atoms, 10 k-points, bands at 18 k-points, cell with vacuum): 2.1 min on 16 vCPUs (Intel Xeon).", "r²SCAN single point with band energies, 2 runs (14 atoms, bands at 1 k-point): 14 s (36 k-points) and 16 s (45 k-points) on 4 vCPUs (Intel Xeon).", "HSE06 single point with band energies (14 atoms, 36 k-points, bands at 4 k-points): 20 s on 16 vCPUs (AMD EPYC).", "HSE06 single point (56 atoms, 6 k-points, cell with vacuum): 2.3 min on 16 vCPUs (Intel Xeon).", "Together these used 21 vCPU-hours.", "These runs were for 6 cuts of its faces together."]}}